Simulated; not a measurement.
{"formula": "HfTiF6", "space_group": "R-3m", "property": "altermagnetism and spin splitting", "method": {"name": "r²SCAN+U (U = 1.4 eV on Ti)", "program": "dft", "known_error": "Its classing of a given order agreed with a second analysis for all 137 antiferromagnets in our tests, so it is as sure as the calculated order and structure."}, "notes": ["These values belong to the calculated collinear order, which may well not be the real one, and another order would have others.", "The values leave out spin–orbit coupling.", "The remaining notes are on the crystal's structure and ground state.", "In our tests on five chlorides and bromides, the gap in r²SCAN with a U was up to 1.5 eV too narrow. We have tested no fluoride, whose gap may be several eV too narrow.", "r²SCAN+U can choose the wrong magnetic order, or give one to a crystal that really has none.", "With a U, an order of the d orbitals can distort a crystal far more than it really does."], "structure": {"cell": {"a": 5.86, "c": 14.165}, "sites": [["Hf", "3a", 0, 0, 0], ["Ti", "3b", 0, 0, 0.5], ["F", "18h", 0.1611, 0.8389, 0.0815]], "relaxed_in": "r²SCAN+U (U = 1.4 eV on Ti)", "starting_structure": "a calculated one from the Materials Cloud three-dimensional crystals database, as copied in the data set Massive Atomic Diversity"}, "values": {"is_altermagnet": false, "largest_spin_moment_within_a_sphere_μB": 1.41}, "ground_state": {"method": "r²SCAN+U", "program": "dft", "energy_above_hull_meV_per_atom": 33, "magnetic_order": "antiferromagnetic"}, "notes_on_the_results": {"notes": ["In the calculated order, spins are opposed in 1/3 of the Ti–Ti pairs at 5.81 Å and in 2/3 at 5.86 Å. The real crystal's pattern can be another.", "It isn't an altermagnet, since a translation takes one spin's atoms to the other's, which makes the two spins' bands the same at every k-point. None of the orders that were searched is one.", "The remaining notes are on the crystal's structure and ground state.", "The crystal's structure is within 0.1 Å of space group Fm-3m.", "The crystal's relaxation began in space group Fm-3m with 8 atoms in the primitive cell, and didn't keep that symmetry."]}}